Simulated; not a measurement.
{"formula": "K2SiTe5", "space_group": "I4/mcm", "property": "orbital make-up of the electronic states", "method": {"name": "r²SCAN+rVV10, with Löwdin's projections of the states", "program": "our DFT code", "known_error": "In our tests on 61 crystals, our DFT code and VASP agreed within 0.05 eV on a centre and 1 point on a share nine times in ten, but another choice of orbitals often changes a share by 10 to 60% of itself, and typically moves a centre by 0.1 eV, or by 0.3 for an early metal's d and 0.7 for a metal's p."}, "notes": ["Our DFT code projects the states on free atoms' orbitals, made orthogonal by Löwdin's method, and our own script averages over energy, so counts and shares are approximate.", "A shell's centre is the mean energy of the middle 80% of its filled states, over all its element's atoms, and its marks are the means around their 10% and 90% points. Its count includes its share of the bonds, so a formally empty shell has one too.", "Energies are from the valence-band top, and states are counted down to −17 eV. A shell may have gaps between its marks, so its centre is a mean and needn't be a level. Weight in a distant band can pull a mark far out, and the centre too.", "The shares of the highest filled and the lowest empty state are means over any states that are degenerate with them. Those within 0.3 eV can differ, since a flatter band nearby can outweigh that state.", "The rest of the states lies in shells that aren't named, such as most elements' outer s, or in no orbital, as between the atoms. Most metals' empty p shells aren't projected on, so their neighbours' counts and shares take in part of that weight.", "These states are calculated without spin–orbit coupling, which would split Te 5p.", "The remaining notes are on the crystal's structure and ground state.", "Without spin–orbit coupling, a narrow gap in r²SCAN+rVV10 of a compound of Sb, Te, Hg or Tl can be too wide as well as too narrow.", "With spin–orbit coupling a gap in r²SCAN+rVV10 is usually too narrow, so it needn't be nearer the real one than the gap without."], "values": {"filled_shells": {"K 3p": {"electrons_per_atom": 6.0, "centre_eV": -14.33, "lower_mark_eV": -14.7, "upper_mark_eV": -13.9}, "Si 3p": {"electrons_per_atom": 2.5, "centre_eV": null, "lower_mark_eV": null, "upper_mark_eV": -2.5}, "Te 5s": {"electrons_per_atom": 1.8, "centre_eV": -10.88, "lower_mark_eV": -12.7, "upper_mark_eV": -6.5}, "Te 5p": {"electrons_per_atom": 4.4, "centre_eV": -2.43, "lower_mark_eV": -5.3, "upper_mark_eV": -0.6}}, "shares_within_0.3_eV_of_the_valence_band_top_percent": {"Te 5p": 90, "Te 5s": 6, "Si 3p": 1, "the rest": 3}, "shares_within_0.3_eV_of_the_conduction_band_bottom_percent": {"Te 5p": 82, "Si 3p": 3, "Te 5s": 3, "the rest": 12}, "shares_of_the_highest_filled_state_percent": {"Te 5p": 77, "Te 5s": 14, "Si 3p": 5, "the rest": 4}, "shares_of_the_lowest_empty_state_percent": {"Te 5p": 85, "Si 3p": 8, "Te 5s": 2, "the rest": 5}}, "structure": {"cell": {"a": 8.381, "c": 15.266}, "sites": [["K", "4a", 0, 0, 0.25], ["K", "4c", 0, 0, 0], ["Si", "4b", 0, 0.5, 0.25], ["Te", "4d", 0, 0.5, 0], ["Te", "16l", 0.1705, 0.6705, 0.1478]], "relaxed_in": "r²SCAN+rVV10", "starting_structure": "a calculated one, made by putting other elements into a structure from the Materials Project or the Crystallography Open Database and relaxing it with the learned potential PET-OMat"}, "ground_state": {"method": "r²SCAN+rVV10", "program": "our DFT code", "energy_above_hull_meV_per_atom": 5, "magnetic_order": "none"}, "notes_on_the_results": {"notes": ["Part of Si 3p lies far down, among the s bands, which pull its lower mark down to −11.3 eV, and can pull its centre too, which comes out at −5.04 eV, so neither is given as a value.", "The highest energy at which K 3p holds most of the states is −13.90 eV, and the next band begins 0.75 eV above that."]}, "run_times": {"this_property": ["Our DFT code, r²SCAN+rVV10 single point with density of states (16 atoms, 4×4×4 k-mesh, 8×8×8 k-mesh for the density of states): 22 s on 16 vCPUs (AMD EPYC)."]}}